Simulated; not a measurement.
{"formula": "Tl2ScSbTe4", "space_group": "P2/m", "property": "refractive index and optical absorption", "method": {"name": "r²SCAN+rVV10 by independent particles, moved to HSE06's gap, without excitons, local fields, phonons or spin–orbit coupling", "program": "dft", "known_error": "In our test on PbTe, whose gap spin–orbit coupling nearly closes, this method falsely made it a solar cell of 28% efficiency."}, "notes": ["If p, d or f levels of Tl, Sb and Te form a band edge, spin–orbit coupling mixes them, which can brighten a weak or forbidden transition, though not one that parity forbids, and can shrink the spread between polarisations.", "Coordinates of k are in the reciprocal axes of the conventional cell.", "The remaining notes are on the crystal's structure and ground state.", "Without spin–orbit coupling, a narrow gap in r²SCAN+rVV10 of a compound of Sb, Te, Hg or Tl can be too wide as well as too narrow.", "With spin–orbit coupling a gap in r²SCAN+rVV10 is usually too narrow, so it needn't be nearer the real one than the gap without."], "caution": "Some of these results are doubtful; see the notes after them.", "structure": {"cell": {"a": 7.55, "b": 4.325, "c": 8.307, "beta": 107.36}, "sites": [["Tl", "1a", 0, 0, 0], ["Tl", "1e", 0.5, 0.5, 0], ["Sc", "1f", 0, 0.5, 0.5], ["Sb", "1g", 0.5, 0, 0.5], ["Te", "2m", 0.2272, 0, 0.7069], ["Te", "2n", 0.2516, 0.5, 0.2875]], "relaxed_in": "r²SCAN+rVV10", "starting_structure": "a calculated one from the Alexandria database"}, "values": {"refractive_index_at_long_wavelengths": 4.0, "electronic_permittivity": 16.0, "refractive_index_at_589_nm": 5.83, "refractive_index_at_589_nm_by_polarisation": {"along b": 5.57, "at 32° from a": 5.73, "at 50° from c": 6.2}, "birefringence_at_long_wavelengths": 0.154, "birefringence_at_589_nm": 0.631, "abbe_number": null, "onset_of_direct_absorption_at_1_per_μm_eV": 1.57, "onset_above_band_gap_eV": 1.14, "onset_of_direct_absorption_at_10_per_μm_eV": 1.79, "direct_absorption_at_589_nm_per_μm": 40, "efficiency_of_an_ideal_solar_cell_0.5_μm_thick_by_direct_absorption_percent": 4.2}, "ground_state": {"method": "r²SCAN+rVV10", "program": "dft", "energy_above_hull_meV_per_atom": 2, "magnetic_order": "none"}, "notes_on_the_results": {"notes": ["Spin–orbit coupling takes much of HSE06's gap, so this spectrum, which lacks it, may be far from the real one.", "Every transition is moved up by 0.38 eV, which makes the least direct gap 1.21 eV, as in HSE06. The band gap in HSE06 is 0.43 eV, and without phonons nothing is absorbed between the two.", "The transition across r²SCAN+rVV10's least direct gap, at the zone-boundary point k = (0, 0, 0.5), is weak: its Kane energy 2|p|²/m is 0.12 eV, as a mean over polarisations. The first transition at that point whose mean Kane energy is 1 eV or more lies 1.10 eV higher.", "Direct absorption that is under 1 per μm, but can still matter in a thick piece, begins at the least direct gap of 1.21 eV.", "Some polarisation reaches 1 per μm at 1.48 eV, and at 1.65 eV all of them do, a spread of 0.18 eV. The first polarisation lies at 34° from c and the last along b, 90° apart.", "Up to 8 eV, the mean ε₂, smoothed by 0.1 eV, has a peak of 31 at 2.4 eV.", "Light of 589 nm lies above the direct gap, so the index there is the real part of a complex one, which we haven't tested and which can change fast with the wavelength. The mean index doesn't rise from 656 nm to 486, where it is 5.87 and 4.25, so it has no Abbe number.", "Sunlight (AM1.5G) offers 66.8 mA/cm² above the band gap of 0.43 eV, of which a film 500 nm thick on a mirror, with no reflection at its front, absorbs 28.7 by direct transitions. With only the radiative loss of a perfect absorber with that gap, a film's efficiency would be 4.2%. With so indirect a gap a real film also absorbs with a phonon's help, as silicon does, and could be far more efficient.", "Spin–orbit coupling, which is left out, leaves little or no band gap, and may move the onsets too. A solar cell's efficiency could be far from this one.", "The onsets share the error of HSE06's gap. In our tests on 27 semiconductors to which it gave under 1 eV, HSE06 missed the measured gap by 0.2 eV on average."]}, "run_times": {"this_property": ["HSE06 single point with band energies (8 atoms, 72 k-points, bands at 2 k-points): 22 s on 16 vCPUs (AMD EPYC).", "r²SCAN+rVV10 single point with independent-particle optics (8 atoms, 140 k-points, 70-point k-mesh for the optics, 109 bands, k·p interpolation between the k-points): 65 s on 4 vCPUs (Intel Xeon).", "r²SCAN+rVV10 single point with independent-particle optics (8 atoms, 140 k-points, 1 k-point for the optics, 19 empty bands): 36 s on 4 vCPUs (Intel Xeon).", "Together these used 13 vCPU-minutes."]}}